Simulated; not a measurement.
{"material": "rutile TiO₂, as a (100) film strained 25% of the way to the lattice of SnO₂", "wanted": "its permittivity, soft modes and gap, as a capacitor's dielectric", "series": ["rutile TiO₂, as a (hkl) film strained 25% of the way to the lattice of SnO₂: the film's plane changes", "rutile TiO₂, as a (100) film strained 25% of the way to the lattice of an electrode: the electrode changes", "rutile TiO₂, as a (100) film strained towards the lattice of SnO₂: the share of the misfit changes"], "method": "Plane-wave PAW DFT in VASP 6.6.1 (a patched build, r10), at 0 K and without spin, in a neutral periodic cell, Ti₈O₁₆. It has a cutoff of 600 eV, mostly the GW potentials, a correction for Pulay stress, and 16 k-points, moved a quarter of a step off Γ. The learned potential PET-MAD searched for distortions from 33 shaken starts, and PBEsol relaxed its lowest minimum. As that was polar, PBEsol also relaxed three starts with rutile's vibration at (½, ½, ¼) in place of the polar shift, of which none ended clearly lower. Since a modulated form came close, r²SCAN+rVV10 and the LDA relaxed it too, and it ended no more than 0.2 meV per formula unit lower. Each functional relaxed the atoms and the lattice itself, and went on downhill wherever a vibration at Γ was unstable, alone or with a strain, whose stiffness was taken from the learned potential. So only distortions with this cell's period were tried. The film is a bulk cell with no surfaces, which can stretch and shear out of its plane. Its strain is counted from the stress-free cell's lattice in the same functional, made tetragonal at its own volume, and is positive in tension. The electrode gives only its lattice, which is relaxed in that functional without spin. The misfit is between the two crystals' lattices, each averaged to its ideal phase's symmetry. Force constants are by central differences: along all 69 directions in PBEsol, and along the soft and polar ones (20 in r²SCAN+rVV10 and 23 in the LDA) in the others, with PBEsol's between the rest. Optical permittivities and Born charges are by perturbation theory, which VASP doesn't have for meta-GGAs. So each permittivity that is labelled r²SCAN+rVV10 has that functional's structure and forces, but PBEsol's optical part and Born charges on that structure. For fields of 1 MV/cm, the atoms are relaxed at fixed strain under the field's forces on their zero-field Born charges, with the symmetry that the field leaves. Gaps are on a finer mesh through Γ. A hybrid's is for the r²SCAN+rVV10 structure, as PBEsol's gap there plus the hybrid's change from it on a coarse mesh. The dielectric-dependent hybrid is PBE0 with its share of exact exchange set to 1 over PBEsol's mean optical permittivity there.", "definitions": "Permittivities are relative and at fixed strain, for one domain with classical ions at 0 K, and have no part from moving walls, hopping defects or carriers. a, b and c are the conventional axes of the ideal rutile structure, as this cell deforms them. Where it shears them, values along a, b and c are along the three perpendicular directions that lie nearest to them. A mean is a third of the trace. A numerical range is for every force constant being 0.1 eV/Å² stiffer or softer, and a permittivity is given as over a value where a direction that carries a dipole is too flat to resolve. The permittivity between two fields is the change in electric displacement over the change in field, each applied to the relaxed cell. An axis's soft mode is the lowest transverse vibration that gives at least a tenth of the ions' permittivity along it, or else the one that gives most. Where several give about a tenth, a slight change in the forces can change which that is. Even with no strain, a film's plane can split equal vibrations, and so their share. A negative frequency is an imaginary one. A polar distortion is one that allows a polarisation which the ions on their ideal sites wouldn't, and may be only a dopant's off-centring. Shifts are from the nearest ideal sites, less the anions' mean shift. Their polarisation has no part from the electrons, and includes that of the atoms that move around a dopant or vacancy, which isn't ferroelectricity. Space groups hold within 0.012 Å, and coordinations are Hoppe's effective ones. A cell's framework is the bonds of the cations on Ti's sites, up to 1.3 times each one's mean length. The cell counts as its phase while it keeps most of the ideal framework's bonds, gains few others, and keeps roughly its shape, so it may be tilted, distorted, or rebuilt around a dopant.", "known_errors": ["Against measurements, where the first method is judged by marks that were set beforehand. In these checks alone, a cell with any polar distortion counts as having a 1/ε of 0, since none of the measured crystals is ferroelectric.", "1/ε of rutile, anatase, SnO₂ and GeO₂ at room temperature, in r²SCAN+rVV10, PBEsol and the LDA: 7 values are off by a mean 27%, 31% and 21%, or with signs −23%, −31% and −19% (mark 20%). That misses.", "1/ε of rutile, titanates and BaZrO₃ under 50 K, in r²SCAN+rVV10, PBEsol and the LDA: 6 values are off by a mean 32%, 49% and 31%, or with signs −27%, −49% and −2.7% (mark 20%). That misses.", "1/ε between undoped oxides or their axes, in r²SCAN+rVV10, PBEsol and the LDA: 20 changes are off by 23%, 24% and 26% of their mean size (mark 50%); the sign is right in 20, 20 and 20 of 20 (mark 80%). That passes. Scored again afterwards, with each polar cell's own permittivity: 20 changes are off by 24%, 26% and 26% of their mean size; the sign is right in 20, 19 and 20 of 20.", "Anatase's soft mode under strain, with no measurement on strained rutile, in r²SCAN+rVV10, PBEsol and the LDA: 3 changes are off by 113%, 121% and 62% of their mean size (mark 50%); the sign is right in 3, 3 and 3 of 3 (mark 100%). That misses.", "SrTiO₃'s permittivity between ±1 MV/cm at room temperature, from a fit that is probably extrapolated, and which of two directions in rutile a field lowers more, in r²SCAN+rVV10, PBEsol and the LDA: 1 value is off by 39%, 54% and 17%, or with signs 39%, 54% and 17% (mark 30%); the sign is right in 1, 1 and 1 of 1 (mark 100%). That misses.", "Undoped oxides' soft modes at room temperature, in r²SCAN+rVV10, PBEsol and the LDA: 11 values are off by a mean 17%, 27% and 15%, or with signs −14%, −27% and −9% (mark 15%). That misses.", "Lattice constants from rutile to RuO₂, IrO₂ and SnO₂, in r²SCAN+rVV10, PBEsol and the LDA: 6 changes are off by 10%, 17% and 16% of their mean size (mark 20%); the sign is right in 6, 6 and 6 of 6 (mark 100%). That passes.", "Undoped oxides' lattice constants at room temperature, in r²SCAN+rVV10, PBEsol and the LDA: 12 values are off by a mean 0.2%, 0.3% and 1.2%, or with signs −0.2%, −0.3% and −1.2% (mark 0.5%). That passes.", "Undoped oxides' optical permittivity, which for the first method is PBEsol's on its structure, in r²SCAN+rVV10, PBEsol and the LDA: 7 values are off by a mean 15%, 16% and 15%, or with signs 15%, 16% and 15% (mark 10%). That misses.", "Undoped oxides' gaps, mostly optical ones, in HSE06, the dielectric-dependent hybrid, r²SCAN+rVV10, PBEsol and the LDA: 18 values are off by a mean 8%, 6%, 29%, 42% and 40%, or with signs −2.6%, 3.0%, −29%, −42% and −40% (mark 10%); 11 changes are off by 38%, 20%, 38%, 48% and 43% of their mean size (mark 50%); the sign is right in 10, 11, 10, 9 and 10 of 11 (mark 80%). That passes.", "Undoped rutile TiO₂ is much too soft here. Its permittivity in r²SCAN+rVV10 is about 270 along a and 440 along c, against a measured 90 and 167 at room temperature, and 115 and 251 at 4 K (Samara and Peercy). So it probably turns polar too readily with strain or dopants. In PBEsol even the stress-free crystal distorts, by its vibration at (½, ½, ¼), which the real one doesn't.", "A ferroelectric cell's permittivity is that of one frozen domain. So a dopant or strain that makes it more polar can lower it here, and yet raise it at room temperature, by bringing the Curie point nearer. No such permittivity has a check against measurements.", "A finer k-mesh moved a soft mode's force constant by up to 0.1 eV/Å² in rutile, anatase and SrTiO₃, which is about 3% of a permittivity of 100, and 30% of one of 1,000. Equivalent axes can differ by as much. Four cases were repeated whole on finer meshes, which moved their gaps by under 1%.", "In the first 63 repeats in Quantum ESPRESSO, with other potentials, PBEsol's 1/ε differed by a median 3%. Soft crystals differed more: KTaO₃'s permittivity was about 330 here and 2,500 there, and BaO's 109 and 75.", "The learned potential slightly favours polar forms. Of the first 135 cells that were searched again from another seed, two ended lower, by 1 and 4 meV per formula unit. "], "doubts": ["Some of these results are doubtful; see the notes after them."], "static_permittivity_normal_to_the_film": {"r²SCAN+rVV10": 258, "PBEsol": 150, "LDA": 226}, "static_permittivity_along_a_b_c": {"r²SCAN+rVV10": [258, 390, 422], "PBEsol": [150, 193, 139], "LDA": [226, 363, 830]}, "mean_static_permittivity": {"r²SCAN+rVV10": 357, "PBEsol": 161, "LDA": 473}, "optical_permittivity_along_a_b_c": {"PBEsol on the r²SCAN+rVV10 structure": [7.41, 7.61, 8.69], "PBEsol": [7.19, 7.39, 8.22], "LDA": [7.48, 7.71, 8.82]}, "normal to the film": {"static_permittivity's_numerical_range": {"r²SCAN+rVV10": [242, 278], "PBEsol": [144, 157], "LDA": [214, 241]}, "permittivity_between_fields_of_±1_MV_per_cm": {"r²SCAN+rVV10": 287, "PBEsol": 172, "LDA": 230}, "polarisation_gained_in_each_field_uC_per_cm2": {"r²SCAN+rVV10": [25.29, 25.29], "PBEsol": [15.11, 15.11], "LDA": [20.28, 20.28]}, "energy_stored_in_each_field_J_per_cm3": {"r²SCAN+rVV10": [11.45, 11.45], "PBEsol": [8.06, 8.06], "LDA": [9.43, 9.43]}}, "soft_mode_along_a_b_c_per_cm": {"r²SCAN+rVV10": [113, 94, 103], "PBEsol": [142, 129, 170], "LDA": [122, 99, 76]}, "its_share_of_the_ions'_permittivity": {"r²SCAN+rVV10": [0.99, 0.99, 1.0], "PBEsol": [0.97, 0.98, 0.98], "LDA": [0.98, 0.99, 1.0]}, "the_cell's_lowest_and_highest_optical_vibration_per_cm": {"PBEsol": [54, 798]}, "gap_eV": {"r²SCAN+rVV10": 2.24, "PBEsol": 1.97, "LDA": 1.83, "HSE06": 3.42, "dielectric-dependent hybrid": 3.02}, "dielectric-dependent_hybrid's_share_of_exact_exchange": 0.127, "space_group": {"r²SCAN+rVV10": "Pnn2, with a polar distortion", "PBEsol": "Pnn2, with a polar distortion", "LDA": "Pnn2, with a polar distortion"}, "a_b_c_A": {"r²SCAN+rVV10": [4.508, 4.625, 3.013], "PBEsol": [4.52, 4.637, 3.007], "LDA": [4.463, 4.595, 2.987]}, "angles_deg": {"r²SCAN+rVV10": [90.0, 90.0, 90.0], "PBEsol": [90.0, 90.0, 90.0], "LDA": [90.0, 90.0, 90.0]}, "volume_per_formula_unit_A3": {"r²SCAN+rVV10": 31.41, "PBEsol": 31.51, "LDA": 30.63}, "mean_polar_shift_of_Ti_along_a_b_c_A": {"r²SCAN+rVV10": [0.0, 0.0, 0.07], "PBEsol": [0.0, 0.0, 0.121], "LDA": [0.0, 0.0, 0.05]}, "polarisation_of_the_ions'_shifts_by_formal_charges_uC_per_cm2": {"r²SCAN+rVV10": 14.2, "PBEsol": 24.5, "LDA": 10.5}, "as_a_film": {"normal_along_a_b_c": [1.0, 0.0, 0.0], "electrode's_a_c_A": {"r²SCAN+rVV10": [4.747, 3.201], "PBEsol": [4.769, 3.211], "LDA": [4.724, 3.192]}, "strain_of_a_c_that_sets_the_plane_percent": {"r²SCAN+rVV10": [0.89, 2.12], "PBEsol": [0.96, 2.32], "LDA": [0.95, 2.34]}, "mean_stress_in_the_plane_GPa": {"r²SCAN+rVV10": 5.4, "PBEsol": 5.0, "LDA": 6.1}, "energy_over_the_stress-free_cell_meV_per_formula_unit": {"r²SCAN+rVV10": 20.8, "PBEsol": 20.7, "LDA": 24.4}}, "what_explains_them_in_r²SCAN+rVV10": {"by_element": {"Ti": {"mean_bond_A": 1.961, "shortest_bond_A": 1.913, "coordination": 5.9, "largest_shift_A": 0.07, "mean_PBEsol_born_charge_along_a_b_c_e": [6.22, 6.46, 7.43]}, "O": {"largest_shift_A": 0.03, "mean_PBEsol_born_charge_along_a_b_c_e": [-3.11, -3.23, -3.72]}}, "framework's_bonds": {"ideal": 48, "lost": 0, "new": 0}, "valence_edge": {"over_the_mean_potential_at_the_oxygen_cores_eV": 122.78, "elements'_shares": {"O": 0.98}}, "conduction_edge": {"over_the_mean_potential_at_the_oxygen_cores_eV": 125.02, "elements'_shares": {"Ti": 0.96}}}, "changes": {"from": "rutile TiO₂, as a (100) film at 0% biaxial strain", "1000 over the static permittivity normal to the film": {"r²SCAN+rVV10": 0.2, "PBEsol": 3.2, "LDA": -0.7, "methods_agree_on_the_sign": "no"}, "1000 over the mean static permittivity": {"r²SCAN+rVV10": -0.3, "PBEsol": 4.2, "LDA": -2.0, "methods_agree_on_the_sign": "no"}, "the permittivity between fields of ±1 MV/cm normal to the film": {"r²SCAN+rVV10": 76.0, "PBEsol": -92.0, "LDA": 54.0, "methods_agree_on_the_sign": "no"}, "the gap, in eV": {"r²SCAN+rVV10": 0.03, "PBEsol": 0.1, "LDA": -0.01, "HSE06": 0.02, "dielectric-dependent hybrid": 0.02, "methods_agree_on_the_sign": "too close to tell"}}, "r²SCAN+rVV10_structure": {"cell_A": [[4.508, 4.625, 0.0], [4.508, -4.625, 0.0], [-4.508, 0.0, -6.026]], "fractional_positions": {"Ti": "0.3712 0.8712 0.7423; 0.1212 0.6212 0.2423; 0.8712 0.3712 0.7423; 0.2462 0.2462 0.4923; 0.6212 0.1212 0.2423; 0.9962 0.9962 0.9923; 0.7462 0.7462 0.4923; 0.4962 0.4962 0.9923", "O": "0.3720 0.1814 0.7538; 0.3819 0.5725 0.7538; 0.0564 0.7470 0.5038; 0.4475 0.7569 0.5038; 0.1319 0.3225 0.2538; 0.1220 0.9314 0.2538; 0.1975 0.5069 0.0038; 0.8819 0.0725 0.7538; 0.8720 0.6814 0.7538; 0.5564 0.2470 0.5038; 0.9475 0.2569 0.5038; 0.6220 0.4314 0.2538; 0.3064 0.9970 0.0038; 0.6975 0.0069 0.0038; 0.6319 0.8225 0.2538; 0.8064 0.4970 0.0038"}}, "notes_on_the_results": {"doubts": ["The functionals differ more than twofold on the polarisation of its ions' shifts, so their static permittivities are for different states.", "In r²SCAN+rVV10, PBEsol and the LDA the cell is polar, so its permittivity may be a frozen ferroelectric's, and far from that at room temperature."]}, "run_times": ["a search with the learned potential PET-MAD, 3 runs (12 to 24 atoms): 35 to 63 s each on 16 vCPUs (AMD EPYC, Intel Xeon).", "PBEsol relaxation in VASP, 11 runs (12 to 24 atoms): 206 to 1,207 s each on 16 vCPUs (AMD EPYC, Intel Xeon).", "PBEsol forces on displaced atoms in VASP, 10 runs (24 atoms): 512 to 931 s each on 16 vCPUs (AMD EPYC, Intel Xeon).", "r²SCAN+rVV10 relaxation in VASP, 8 runs (12 to 24 atoms): 706 to 1,492 s each on 16 vCPUs (AMD EPYC, Intel Xeon).", "PBEsol permittivity and Born charges by perturbation theory in VASP, 3 runs (24 atoms): 947 to 1,226 s each on 16 vCPUs (AMD EPYC, Intel Xeon).", "r²SCAN+rVV10 forces on displaced atoms in VASP, 7 runs (24 atoms): 666 to 1,137 s each on 16 vCPUs (AMD EPYC, Intel Xeon).", "r²SCAN+rVV10 relaxation under constant forces in VASP, 3 runs (24 atoms): 1,374 to 1,598 s each on 16 vCPUs (AMD EPYC, Intel Xeon).", "r²SCAN+rVV10 levels on a fine mesh in VASP (24 atoms): 587 s on 16 vCPUs (AMD EPYC).", "PBEsol relaxation under constant forces in VASP (24 atoms): 316 s on 16 vCPUs (AMD EPYC).", "PBEsol levels on a fine mesh in VASP, 3 runs (24 atoms): 203 to 295 s each on 16 vCPUs (AMD EPYC).", "LDA relaxation in VASP, 4 runs (12 to 24 atoms): 333 to 1,145 s each on 16 vCPUs (AMD EPYC).", "LDA forces on displaced atoms in VASP, 3 runs (24 atoms): 286 to 772 s each on 16 vCPUs (AMD EPYC, Intel Xeon).", "LDA permittivity and Born charges by perturbation theory in VASP (24 atoms): 886 s on 16 vCPUs (AMD EPYC).", "LDA relaxation under constant forces in VASP (24 atoms): 522 s on 16 vCPUs (AMD EPYC).", "LDA levels on a fine mesh in VASP (24 atoms): 155 s on 16 vCPUs (Intel Xeon).", "HSE06 single point in VASP, 2 runs (24 atoms): 667 to 691 s each on 32 vCPUs (AMD EPYC).", "dielectric-dependent hybrid single point in VASP (24 atoms): 443 s on 32 vCPUs (AMD EPYC)."]}